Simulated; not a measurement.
{"material": "amorphous Al₈₆La₈Y₆ oxynitride with 30% N", "nominal_atomic_percent": {"Al": 37.32, "La": 3.47, "N": 16.98, "O": 39.62, "Y": 2.6}, "how_its_cells_were_made": "The learned potential PET-MAD-S 1.6 cooled 6 melts of about 99 atoms (starting temperature 3400 to 3700 K) at 74 to 82 K/ps, with its pressure corrected to DFT's, to 45% of their starting temperature, and then to 300 K in a few ps. VASP, in r²SCAN+rVV10 without spin, then relaxed each glass's atoms and volume at 0 K. Springs kept the hot anions from pairing. So fast a quench leaves more disorder than a real glass has, and the composition may really crystallise or unmix.", "cells": 6, "density": {"method": "The volume that VASP's r²SCAN+rVV10 gave after the learned potential's quench.", "known_error": "It was 4% from the measured density (root mean square) in 45 oxide glasses and dense films.", "g_per_cm3": 3.59}, "thermal_conductivity": {"method": "Calculated by the harmonic theory of Allen and Feldman, in r²SCAN+rVV10 without spin, by our plane-wave PAW DFT code. That relaxed each cell's atoms again at its volume, to 0.003 eV/Å, and found its force constants by perturbation theory, at 500 eV and Γ. They were interpolated to 4×4×4 wavevectors, with the long-ranged forces of the Born charges. A mode's diffusivity sums its couplings to the others by the heat flux, and we gave that sum's delta function a Gaussian's standard deviation of 1.5 meV, which is four spacings of the lower half of the modes. The modes have Bose–Einstein statistics, and the structure is frozen at every temperature. Anharmonicity, the long free paths of sound waves, any electrons' heat and a film's interfaces are left out.", "known_error": "It usually reads low, and it failed its check on films. For about 55 bulk oxide glasses at room temperature, it gave a median 0.8 of the measured value, and 0.65 to 1.1 for eight in ten. About a quarter of those were measured as diffusivities, which we multiplied by our own heat capacities. For 19 oxide and nitride films the median was 0.8 too, but that range was 0.5 to 1.6, and it predicted the changes between one laboratory's films no better than assuming none. In–Zn and In–Ga–Zn oxides read 0.45 to 0.75, and no oxide of Hf or Zr could be checked. Other temperatures are nearly unchecked, and the cold values can be much lower still, as Si₃N₄'s was at 100 K.", "numerical_tests": "In tests on three to fourteen oxide cells each, other k-points, a higher cutoff or HSE06 moved the value at 300 K by under 2%. Twice the atoms moved Al₂O₃'s by 2%, and SiO₂'s by −1 ± 8%. VASP's force constants, with our own sum, agreed within 3% in two cells.", "at_300_k_w_per_m_k": 1.14, "its_standard_error_over_the_cells": 0.02, "by_cell_at_300_k_w_per_m_k": {"1": 1.15, "2": 1.16, "3": 1.15, "4": 1.1, "5": 1.19, "6": 1.09}, "thermal_diffusivity_at_300_k_mm2_per_s": 0.499, "by_temperature_w_per_m_k": {"100 K": 0.438, "150 K": 0.694, "200 K": 0.889, "250 K": 1.03, "300 K": 1.14, "400 K": 1.28, "500 K": 1.35, "600 K": 1.4}}, "minimum_thermal_conductivity": {"method": "Cahill and Pohl's formula, for comparison, with the speeds of sound from Voigt's averages of VASP's r²SCAN+rVV10 elastic constants. For those a learned potential proposed how the ions follow a strain.", "known_error": "For about 75 oxides and nitrides, the value at 300 K was a median 1.0 times the measured one, and 0.7 to 1.6 for eight in ten. Such cells' Young's moduli average about a fifth under the measured ones, so the speeds are probably a tenth low.", "longitudinal_and_transverse_speeds_km_per_s": [7.43, 4.08], "at_300_k_w_per_m_k": 1.3, "at_high_temperature_w_per_m_k": 1.7}, "thermodynamics": {"method": "Our harmonic sums over the same r²SCAN+rVV10 modes of our DFT code, at constant volume.", "known_error": "They weren't checked against measurements. They leave out anharmonicity, expansion, the glass transition and the configurational entropy.", "heat_capacity_j_per_g_k": {"100 K": 0.198, "150 K": 0.337, "200 K": 0.458, "250 K": 0.558, "300 K": 0.636, "400 K": 0.744, "500 K": 0.809, "600 K": 0.849}, "vibrational_entropy_at_300_k_j_per_k_and_mole_of_atoms": 14.4, "zero_point_energy_mev_per_atom": 86.9}, "vibrations": {"method": "Our sums over the same harmonic r²SCAN+rVV10 modes and Allen–Feldman diffusivities of our DFT code, with the cells pooled. A participation ratio is 1 where all atoms share a mode's energy equally.", "known_error": "They weren't checked against measurements. In four cells of various glasses, VASP's wavenumbers agreed within about 5 cm⁻¹ (root mean square). So small a cell describes the lowest band poorly, and overstates a localised mode's participation ratio.", "columns": ["per cent of the modes", "their mean diffusivity in mm²/s", "per cent of the conductivity at 300 K", "their mean participation ratio at Γ", "per cent of the infrared intensity at Γ, by the Born charges of every cell"], "by_wavenumber_per_cm": {"0 to 100": [3.8, 0.831, 9.3, 0.09, 0.6], "100 to 200": [11.7, 0.586, 19.8, 0.34, 2.9], "200 to 300": [14.9, 0.584, 23.3, 0.47, 5.4], "300 to 400": [14.4, 0.566, 19.6, 0.47, 8.3], "400 to 500": [11.9, 0.468, 11.7, 0.43, 9.9], "500 to 600": [11.1, 0.351, 6.8, 0.39, 14.5], "600 to 700": [11.6, 0.277, 4.6, 0.33, 25.3], "700 to 800": [9.7, 0.244, 2.7, 0.25, 18.5], "800 to 900": [7.8, 0.245, 1.7, 0.19, 10.9], "900 to 1000": [2.9, 0.195, 0.4, 0.08, 3.3], "1000 to 1100": [0.4, 0.061, 0.0, 0.04, 0.4]}}, "dielectric_response": {"method": "Perturbation theory in r²SCAN+rVV10 by our DFT code, on a shifted 2×2×2 mesh, with the ions' part from the harmonic modes at Γ. One soft mode can dominate that part in a cell, so these are medians over every cell.", "known_error": "These weren't themselves checked against measurements. In 356 oxide cells both constants were a median 2% above those of a method in VASP, whose static constant erred by about 25% against measured oxides. That one was 1.6 to 1.8 times too high for five of nine films with much La or Zr, and only 0.4 to 0.6 of the four highest measured constants, those of Nb₂O₅, SrTa₂O₆, LaLuO₃ and a bismuth borate.", "electronic_dielectric_constant": 3.48, "static_dielectric_constant": 10.6, "mean_born_charges_e": {"Al": 2.64, "La": 3.94, "N": -2.34, "O": -2.07, "Y": 3.58}}, "run_times": ["r²SCAN+rVV10 relaxation, perturbation theory with a field and Allen–Feldman sums in our DFT code, 6 runs (97 to 99 atoms): 326 to 390 s each on 16 vCPUs (AMD EPYC)."]}